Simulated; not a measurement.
{"formula": "CdMnCr4Se8", "space_group": "F-43m", "property": "magnetic ground state among collinear orders", "method": {"name": "r²SCAN", "program": "dft", "known_error": "On insulators without a U in our tests, it told rightly whether a magnet has a net moment or is an antiferromagnet in 124 of 135, missed measured ordered moments by 0.4 μB on average, and gave an order to 9 of 22 that really have none. Its competing phases and elements may have used any of our builds. Put on one zero, their energies agreed within 0.13 meV per atom in nine of ten, but about one magnetic run in fifty ended in another state."}, "notes": ["The moments are spins alone, and a site's is that within a sphere whose radius is about 0.4 of its atom's shortest bond.", "A label such as Se1 counts that element's sites, in the structure's order."], "caution": "Some of these results are doubtful; see the notes after them.", "structure": {"cell": {"a": 10.737}, "sites": [["Cd", "4a", 0, 0, 0], ["Mn", "4c", 0.25, 0.25, 0.25], ["Cr", "16e", 0.6248, 0.6248, 0.6248], ["Se", "16e", 0.3859, 0.3859, 0.3859], ["Se", "16e", 0.8605, 0.8605, 0.8605]], "relaxed_in": "r²SCAN", "starting_structure": "a calculated one from the Materials Project"}, "values": {"magnetic_order": "ferromagnetic", "kind_of_order_is_decided_in_this_method": true, "net_moment_μB_per_formula_unit": 17.0, "magnetisation_T": 0.64, "site_moments_μB": {"Mn": 4.26, "Cr": 2.99, "Se1": -0.09, "Se2": -0.1}, "list_of_orders": [{"order": "parallel spins", "energy_meV_per_magnetic_atom": 0}, {"order": "spins opposed in 1/4 of the Cr–Cr pairs at 3.80 Å and 1/4 of the Cr–Mn pairs at 4.45 Å", "energy_meV_per_magnetic_atom": 16.8}, {"order": "Cr opposed to Mn (spins opposed in none of the Cr–Cr pairs at 3.80 Å and all of the Cr–Mn pairs at 4.45 Å)", "energy_meV_per_magnetic_atom": 18.3}]}, "ground_state": {"method": "r²SCAN", "program": "dft", "energy_above_hull_meV_per_atom": 2}, "notes_on_the_results": {"notes": ["By their coarse meshes of k-points, the list's energies can be several meV off.", "This is the lowest state found from nine collinear starts. The list's distances and energies, per Mn or Cr atom, are from rougher runs with fewer k-points, on the structure relaxed from parallel spins. With the two compared states relaxed and with the full k-points, the best other state lies 16.3 meV per Mn or Cr atom higher. The gap depends on the magnetic order: on the k-points of the final runs in r²SCAN, an order with opposed spins at +16.3 meV per Mn or Cr atom has a gap about 0.4 eV wider than the given order's. The list leaves out further states, from +19.7 up.", "Without a U, the gap in r²SCAN of a compound with moments on an open d shell can be several times too narrow."]}}